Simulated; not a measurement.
{"material": "Tl(0001) on YVO₄(100) (zircon structure)", "family": "metal films on oxides and halides", "design": {"metal": "Tl(0001)", "substrate": "YVO4(100)"}, "interface": "Tl(0001) on YVO₄(100) (zircon structure)", "metal_structure": "hcp", "model": "A clean film on a clean face, at 0 K. It is strained to a common cell with at least six of its atoms to a layer, and never to a smaller one or a multiple of that, even where the two lattices match, so it usually meets the face at many different sites. The work of adhesion is the work to part them, or twice the metal's surface energy if that is less. The contact angle follows from it by the Young–Dupré equation.", "method": "r²SCAN+rVV10 with PAW at 450 eV, in the DFT code. The learned potential PET-MAD searched for the face's reconstruction and the film's placing, and DFT relaxed the lowest that it found, with the ceramic's lower half held and the film's outer layers rigid. There is no dipole correction. Each material's crystal and surface energy, and an insulator's band edges, were calculated once beforehand, and aren't among this design's timed runs.", "check_against_measurements": {"summary": "The work of adhesion was compared with published wetting, mostly read at second hand (Harding 1970, Ogino 1973, Li 1992, Gladkikh 2015, and others). Nearly all is of liquid drops, whose works were divided by 0.78, the median ratio of the liquids' measured tensions to the calculated surface energies. On 46 pairs, changes were 0.73 J/m² off, against 0.84 for predicting none, but changes of substrate alone were no better than predicting none, and Fe, Co and Ni on silica came out about 1 J/m² too low. So the least change is supported only for a change of metal. A single contact angle, fitted to all pairs, does better, at 0.60. Pairs that reacted in the laboratory were left out, though some are allowed here, such as Ti on MgO. The angle was not scored, and the height and the barrier are unchecked. Three pairs that were found later, on Y₂O₃ and BaTiO₃, were missed by 0.4 to 0.6 J/m², and leave those figures nearly as they are. Only 16 of the listed crystals were compared, so the rest are unchecked, as are films of Sb, Bi and compounds.", "properties": {"work of adhesion": {"bar": "missed, with an error in a change of 0.73 J/m² where at most 0.45 was allowed, and 73% of signs right where 80% were needed", "least_change_taken_as_resolved": "0.8 J/m²"}}, "failed": {"a work of adhesion's change between two substrates": "an error in a change of 0.68 J/m², against a bar of 0.45 and 0.60 for predicting no change"}}, "warnings": ["A barrier below about 1 eV may be no barrier at all, since r²SCAN's Fermi level stops near its own conduction edge, which lies up to 0.8 eV below HSE06's.", "There is no Hubbard U, and no spin unless the metal is a magnet, so electrons that pass to the oxide's cations are poorly described."], "work_of_adhesion_J_per_m2": 0.47, "work_to_part_J_per_m2": 0.47, "work_to_part_before_sides_relax_J_per_m2": 0.49, "work_to_part_by_PET_MAD_J_per_m2": 0.35, "given_back_as_sides_relax_J_per_m2": {"film": 0.01, "ceramic": 0.02}, "contact_angle_degrees": 90, "metal_surface_energy_J_per_m2": 0.47, "ceramic_surface_energy_mean_of_both_faces_J_per_m2": 0.79, "first_layer_above_highest_ceramic_atom_angstrom": 2.45, "first_layer_to_nearest_ceramic_atom": {"Tl–O": {"least_angstrom": 2.64, "mean_angstrom": 3.2, "film_atoms": 13, "film_atoms_near_the_least": 6, "near_means_within_angstrom": 0.35}, "Tl–Y": {"least_angstrom": 4.05, "mean_angstrom": 4.25, "film_atoms": 13, "film_atoms_near_the_least": 10, "near_means_within_angstrom": 0.35}, "Tl–V": {"least_angstrom": 3.96, "mean_angstrom": 4.14, "film_atoms": 13, "film_atoms_near_the_least": 11, "near_means_within_angstrom": 0.35}}, "in_the_top_angstrom_of_a_cell_of_the_bare_face": "2 O", "area_angstrom2": 133.7, "film_principal_strains": [0.0291, -0.0522], "angle_as_laid_between_film_shortest_in_plane_bond_and_face_shortest_repeat_degrees": 9.2, "k_mesh": [3, 2, 1], "electron_barrier_with_HSE06_edges_eV": 0.25, "ceramic_HSE06_gap_on_its_mesh_eV": 4.5, "barrier_range_over_the_middle_atoms_eV": 0.14, "barrier_definition": "The bulk's HSE06 conduction edge, lined up on the electrostatic potential at the slab's middle atoms, less the slab's r²SCAN+rVV10 Fermi level. The range is the span of those atoms' line-ups. That span is between single sites of a thin, relaxed slab, and isn't the mean's error. In 173 test designs the innermost atoms alone moved the mean by at most about 0.25 eV.", "bulk_HSE06_and_r2SCAN_edges_seconds_on_16_CPUs": 278, "crystals": ["YVO₄ is indexed in I41/amd, with a = 7.105 Å, c = 6.272 Å, as DFT relaxed it. It started from the Crystallography Open Database's entry 9009764, which PET-MAD relaxed first."], "structure_relaxed_by_PET_MAD": {"cell_angstrom": [[6.272, 7.105, 0.0], [-12.544, 7.105, 0.0], [0.0, 0.0, 31.765]], "elements": ["O", "O", "O", "O", "O", "O", "Y", "Y", "Y", "Y", "Y", "Y", "V", "V", "V", "O", "O", "O", "V", "V", "V", "O", "O", "O", "O", "O", "O", "O", "O", "O", "O", "O", "O", "O", "O", "O", "O", "O", "O", "O", "O", "O", "Y", "Y", "Y", "Y", "Y", "Y", "V", "V", "V", "V", "V", "V", "O", "O", "O", "O", "O", "O", "O", "O", "O", "O", "O", "O", "O", "O", "O", "O", "O", "O", "O", "O", "O", "O", "O", "O", "Y", "Y", "Y", "Y", "Y", "Y", "V", "V", "V", "V", "V", "V", "O", "O", "O", "O", "O", "O", "O", "O", "O", "O", "O", "O", "O", "O", "O", "O", "O", "O", "Tl", "Tl", "Tl", "Tl", "Tl", "Tl", "Tl", "Tl", "Tl", "Tl", "Tl", "Tl", "Tl", "Tl", "Tl", "Tl", "Tl", "Tl", "Tl", "Tl", "Tl", "Tl", "Tl", "Tl", "Tl", "Tl", "Tl", "Tl", "Tl", "Tl", "Tl", "Tl", "Tl", "Tl", "Tl", "Tl", "Tl", "Tl", "Tl", "Tl", "Tl", "Tl", "Tl", "Tl", "Tl", "Tl", "Tl", "Tl", "Tl", "Tl", "Tl", "Tl"], "positions_angstrom": [[-1.967, 7.109, 5.5], [-8.239, 7.109, 5.5], [4.305, 7.109, 5.5], [-2.737, 10.658, 5.5], [-9.009, 10.658, 5.5], [-2.737, 3.553, 5.5], [-4.665, 10.657, 6.821], [1.607, 3.552, 6.821], [-4.665, 3.552, 6.821], [-6.311, 7.105, 6.82], [6.233, 7.105, 6.82], [-0.039, 7.105, 6.82], [-3.121, 7.105, 6.69], [-9.393, 7.105, 6.69], [3.151, 7.105, 6.69], [-4.264, 12.909, 6.63], [2.008, 5.805, 6.63], [-4.264, 5.805, 6.63], [-1.582, 10.659, 6.689], [-7.854, 10.659, 6.689], [-1.582, 3.554, 6.689], [-4.265, 8.405, 6.636], [-10.537, 8.405, 6.636], [2.007, 8.405, 6.636], [-0.437, 9.358, 6.631], [-6.709, 9.358, 6.631], [-0.437, 2.254, 6.631], [-6.71, 4.854, 6.63], [-6.71, 11.959, 6.63], [-0.438, 4.854, 6.63], [-2.064, 7.101, 8.069], [-8.335, 7.101, 8.069], [4.208, 7.101, 8.069], [-2.638, 10.658, 8.068], [-8.91, 10.658, 8.068], [-2.638, 3.553, 8.068], [-5.8, 7.104, 9.008], [-12.072, 7.104, 9.008], [0.472, 7.104, 9.008], [-5.176, 10.657, 9.008], [1.096, 3.552, 9.008], [-5.176, 3.552, 9.008], [-1.568, 7.105, 10.316], [-7.84, 7.105, 10.316], [4.704, 7.105, 10.316], [-3.136, 10.657, 10.316], [3.136, 3.552, 10.316], [-3.136, 3.552, 10.316], [-6.272, 10.657, 10.316], [0.0, 3.552, 10.316], [-6.272, 3.552, 10.316], [-4.704, 7.105, 10.316], [-10.976, 7.105, 10.316], [1.568, 7.105, 10.316], [-7.362, 4.863, 10.316], [-7.362, 11.968, 10.316], [-1.09, 4.863, 10.316], [-9.886, 5.794, 10.316], [2.658, 5.794, 10.316], [-3.614, 5.794, 10.316], [-1.09, 9.346, 10.316], [-7.362, 9.346, 10.316], [-1.09, 2.241, 10.316], [-3.614, 8.416, 10.316], [-9.886, 8.416, 10.316], [2.658, 8.416, 10.316], [-5.167, 10.656, 11.648], [1.105, 3.552, 11.647], [-5.166, 3.554, 11.647], [-5.809, 7.107, 11.647], [-12.082, 7.106, 11.646], [0.463, 7.106, 11.647], [-2.626, 10.664, 12.62], [-8.894, 10.655, 12.612], [-2.622, 3.549, 12.615], [-2.082, 7.114, 12.614], [-8.35, 7.106, 12.621], [4.188, 7.111, 12.62], [-4.679, 10.663, 13.796], [1.589, 3.558, 13.795], [-4.68, 3.557, 13.794], [-6.297, 7.108, 13.797], [6.244, 7.111, 13.794], [-0.023, 7.112, 13.797], [-3.129, 7.112, 13.974], [-9.401, 7.11, 13.979], [3.146, 7.108, 13.985], [-1.578, 10.664, 13.982], [-7.848, 10.661, 13.972], [-1.58, 3.56, 13.98], [-4.262, 8.417, 14.034], [-10.536, 8.414, 14.028], [2.012, 8.413, 14.043], [-0.443, 9.361, 14.035], [-6.716, 9.356, 14.042], [-0.447, 2.256, 14.05], [-4.261, 12.912, 14.042], [2.011, 5.806, 14.037], [-4.262, 5.81, 14.025], [-6.717, 4.863, 14.044], [-6.716, 11.964, 14.023], [-0.446, 4.864, 14.027], [-1.969, 7.114, 15.201], [-8.254, 7.1, 15.218], [4.309, 7.099, 15.209], [-2.73, 10.676, 15.216], [-9.01, 10.663, 15.199], [-2.746, 3.574, 15.201], [-6.215, 18.029, 17.872], [-1.428, 21.862, 17.77], [-2.832, 18.602, 17.706], [-8.189, 20.716, 17.763], [-9.584, 17.466, 17.774], [-4.801, 21.292, 17.871], [-11.566, 20.159, 17.862], [-6.721, 24.004, 17.866], [-13.495, 22.936, 17.762], [-14.933, 19.637, 17.49], [-10.094, 23.449, 17.721], [-16.865, 22.392, 17.868], [-12.03, 26.212, 17.871], [-4.955, 19.374, 20.728], [-6.38, 16.091, 20.743], [-1.556, 19.915, 20.714], [-6.909, 22.088, 20.724], [-8.342, 18.783, 20.723], [-3.513, 22.622, 20.725], [-10.277, 21.538, 20.706], [-11.724, 18.271, 20.739], [-12.182, 24.274, 20.713], [-13.668, 20.991, 20.663], [-8.832, 24.825, 20.656], [-15.544, 23.765, 20.694], [-16.996, 20.458, 20.706], [-6.349, 18.06, 23.506], [-1.524, 21.886, 23.506], [-2.972, 18.606, 23.506], [-8.279, 20.792, 23.506], [-9.726, 17.514, 23.506], [-4.902, 21.339, 23.506], [-11.656, 20.246, 23.506], [-6.831, 24.072, 23.506], [-13.586, 22.979, 23.506], [-15.033, 19.7, 23.506], [-10.208, 23.525, 23.506], [-16.963, 22.432, 23.506], [-12.138, 26.258, 23.506], [-4.741, 19.335, 26.265], [-6.188, 16.056, 26.265], [-1.364, 19.882, 26.265], [-6.671, 22.068, 26.265], [-8.118, 18.789, 26.265], [-3.294, 22.614, 26.265], [-10.048, 21.521, 26.265], [-11.495, 18.242, 26.265], [-11.978, 24.254, 26.265], [-13.425, 20.975, 26.265], [-8.6, 24.8, 26.265], [-15.355, 23.707, 26.265], [-16.802, 20.428, 26.265]]}, "structure_relaxed_by_DFT": {"cell_angstrom": [[6.272, 7.105, 0.0], [-12.544, 7.105, 0.0], [0.0, 0.0, 31.765]], "elements": ["O", "O", "O", "O", "O", "O", "Y", "Y", "Y", "Y", "Y", "Y", "V", "V", "V", "O", "O", "O", "V", "V", "V", "O", "O", "O", "O", "O", "O", "O", "O", "O", "O", "O", "O", "O", "O", "O", "O", "O", "O", "O", "O", "O", "Y", "Y", "Y", "Y", "Y", "Y", "V", "V", "V", "V", "V", "V", "O", "O", "O", "O", "O", "O", "O", "O", "O", "O", "O", "O", "O", "O", "O", "O", "O", "O", "O", "O", "O", "O", "O", "O", "Y", "Y", "Y", "Y", "Y", "Y", "V", "V", "V", "V", "V", "V", "O", "O", "O", "O", "O", "O", "O", "O", "O", "O", "O", "O", "O", "O", "O", "O", "O", "O", "Tl", "Tl", "Tl", "Tl", "Tl", "Tl", "Tl", "Tl", "Tl", "Tl", "Tl", "Tl", "Tl", "Tl", "Tl", "Tl", "Tl", "Tl", "Tl", "Tl", "Tl", "Tl", "Tl", "Tl", "Tl", "Tl", "Tl", "Tl", "Tl", "Tl", "Tl", "Tl", "Tl", "Tl", "Tl", "Tl", "Tl", "Tl", "Tl", "Tl", "Tl", "Tl", "Tl", "Tl", "Tl", "Tl", "Tl", "Tl", "Tl", "Tl", "Tl", "Tl"], "positions_angstrom": [[-1.967, 7.109, 5.5], [-8.239, 7.109, 5.5], [4.305, 7.109, 5.5], [-2.737, 10.658, 5.5], [-9.009, 10.658, 5.5], [-2.737, 3.553, 5.5], [-4.665, 10.657, 6.821], [1.607, 3.552, 6.821], [-4.665, 3.552, 6.821], [-6.311, 7.105, 6.82], [6.233, 7.105, 6.82], [-0.039, 7.105, 6.82], [-3.121, 7.105, 6.69], [-9.393, 7.105, 6.69], [3.151, 7.105, 6.69], [-4.264, 12.909, 6.63], [2.008, 5.805, 6.63], [-4.264, 5.805, 6.63], [-1.582, 10.659, 6.689], [-7.854, 10.659, 6.689], [-1.582, 3.554, 6.689], [-4.265, 8.405, 6.636], [-10.537, 8.405, 6.636], [2.007, 8.405, 6.636], [-0.437, 9.358, 6.631], [-6.709, 9.358, 6.631], [-0.437, 2.254, 6.631], [-6.71, 4.854, 6.63], [-6.71, 11.959, 6.63], [-0.438, 4.854, 6.63], [-2.064, 7.101, 8.069], [-8.335, 7.101, 8.069], [4.208, 7.101, 8.069], [-2.638, 10.658, 8.068], [-8.91, 10.658, 8.068], [-2.638, 3.553, 8.068], [-5.8, 7.104, 9.008], [-12.072, 7.104, 9.008], [0.472, 7.104, 9.008], [-5.176, 10.657, 9.008], [1.096, 3.552, 9.008], [-5.176, 3.552, 9.008], [-1.568, 7.105, 10.316], [-7.84, 7.105, 10.316], [4.704, 7.105, 10.316], [-3.136, 10.657, 10.316], [3.136, 3.552, 10.316], [-3.136, 3.552, 10.316], [-6.272, 10.657, 10.316], [0.0, 3.552, 10.316], [-6.272, 3.552, 10.316], [-4.704, 7.105, 10.316], [-10.976, 7.105, 10.316], [1.568, 7.105, 10.316], [-7.362, 4.863, 10.316], [-7.362, 11.968, 10.316], [-1.09, 4.863, 10.316], [-9.886, 5.794, 10.316], [2.658, 5.794, 10.316], [-3.614, 5.794, 10.316], [-1.09, 9.346, 10.316], [-7.362, 9.346, 10.316], [-1.09, 2.241, 10.316], [-3.614, 8.416, 10.316], [-9.886, 8.416, 10.316], [2.658, 8.416, 10.316], [-5.17, 10.657, 11.636], [1.103, 3.551, 11.635], [-5.168, 3.553, 11.633], [-5.805, 7.104, 11.636], [-12.079, 7.105, 11.635], [0.466, 7.106, 11.635], [-2.639, 10.659, 12.569], [-8.907, 10.654, 12.563], [-2.633, 3.553, 12.561], [-2.069, 7.109, 12.561], [-8.338, 7.107, 12.57], [4.202, 7.104, 12.561], [-4.686, 10.661, 13.813], [1.583, 3.552, 13.811], [-4.687, 3.554, 13.804], [-6.289, 7.102, 13.816], [6.253, 7.104, 13.806], [-0.017, 7.107, 13.812], [-3.12, 7.109, 13.923], [-9.391, 7.107, 13.932], [3.151, 7.103, 13.926], [-1.586, 10.658, 13.933], [-7.857, 10.655, 13.927], [-1.585, 3.554, 13.927], [-4.253, 8.416, 13.99], [-10.528, 8.412, 13.99], [2.02, 8.412, 13.981], [-0.45, 9.352, 13.987], [-6.725, 9.347, 13.992], [-0.453, 2.246, 13.983], [-4.254, 12.905, 13.988], [2.017, 5.797, 13.981], [-4.254, 5.802, 13.98], [-6.722, 4.859, 13.989], [-6.722, 11.961, 13.983], [-0.45, 4.859, 13.983], [-1.963, 7.113, 15.148], [-8.245, 7.098, 15.168], [4.308, 7.097, 15.149], [-2.734, 10.668, 15.166], [-9.011, 10.651, 15.154], [-2.745, 3.559, 15.147], [-6.22, 18.052, 17.619], [-1.406, 21.868, 17.692], [-2.828, 18.643, 17.682], [-8.174, 20.713, 17.712], [-9.598, 17.477, 17.704], [-4.781, 21.335, 17.572], [-11.529, 20.218, 17.622], [-6.728, 24.016, 17.633], [-13.501, 22.939, 17.545], [-14.912, 19.661, 17.505], [-10.06, 23.483, 17.537], [-16.832, 22.454, 17.586], [-11.998, 26.248, 17.637], [-4.915, 19.32, 20.4], [-6.321, 16.045, 20.436], [-1.487, 19.851, 20.462], [-6.832, 22.064, 20.427], [-8.28, 18.736, 20.462], [-3.485, 22.539, 20.418], [-10.226, 21.48, 20.413], [-11.673, 18.228, 20.417], [-12.138, 24.196, 20.388], [-13.603, 20.941, 20.378], [-8.793, 24.77, 20.384], [-15.518, 23.68, 20.403], [-16.95, 20.401, 20.388], [-6.377, 18.07, 23.075], [-1.553, 21.896, 23.075], [-3.0, 18.616, 23.075], [-8.307, 20.802, 23.075], [-9.754, 17.523, 23.075], [-4.93, 21.349, 23.075], [-11.684, 20.256, 23.075], [-6.86, 24.082, 23.075], [-13.614, 22.988, 23.075], [-15.061, 19.709, 23.075], [-10.237, 23.535, 23.075], [-16.991, 22.442, 23.075], [-12.166, 26.268, 23.075], [-4.769, 19.345, 25.833], [-6.216, 16.066, 25.833], [-1.392, 19.892, 25.833], [-6.699, 22.078, 25.833], [-8.146, 18.799, 25.833], [-3.322, 22.624, 25.833], [-10.076, 21.531, 25.833], [-11.523, 18.252, 25.833], [-12.006, 24.264, 25.833], [-13.453, 20.985, 25.833], [-8.629, 24.81, 25.833], [-15.383, 23.717, 25.833], [-16.83, 20.438, 25.833]]}, "run_times": ["search of a film's placings with PET-MAD (160 atoms): 79 s on 16 vCPUs (AMD EPYC).", "r²SCAN+rVV10 relaxation of a slab, 5 runs (52 to 160 atoms): 71 to 490 s each on 16 vCPUs (AMD EPYC, Intel Xeon).", "r²SCAN+rVV10 levels of a slab (160 atoms): 129 s on 16 vCPUs (Intel Xeon)."]}